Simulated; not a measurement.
{"formula": "Mg2SnSiAs4", "space_group": "I-4", "property": "point defect", "of": {"defect": "Li on Mg's site", "site": ["Mg", "2c", 0, 0.5, 0.25]}, "method": {"name": "DD-RSH-CAM supercell at one k-point, with the atoms held where r²SCAN+rVV10 left them after a search in PBEsol, and corrected for its size", "program": "VASP 6.6.1, with our DFT code for the band gap and the permittivities, and pydefect 0.10.1 for the correction", "known_error": "Four deep acceptors' levels were 0.4 to 1.2 eV deeper than measured."}, "notes": ["Charges from +3 to −1 were calculated, in a supercell of 48 atoms whose images lie 11.0 Å apart. There, at one mean-value k-point, away from Γ, VASP relaxed 16 defect structures with PBEsol, and then, with r²SCAN+rVV10, the best at each charge that the defect held. A relaxation stops, often at its first step in the second functional, once it is predicted to gain under 4 meV more in the first or 8 meV in the second, and that gain is counted. One that runs out of steps may have up to 50 meV left. The size correction (after Kumagai and Oba) uses a static permittivity of 11.3 to 11.8 by axis. Of two sites it is on the one that is lowest at a charge of −1, by 0.05 eV in PBEsol. Its other charges were started only there, and on another site its levels may differ.", "Only the nearest neighbours are listed, so longer bonds may be left out.", "The remaining notes are on the crystal's structure and ground state.", "The gap in r²SCAN+rVV10 is typically 20 to 30% too narrow, by our tests."], "caution": "Some of these results are doubtful; see the notes after them.", "structure": {"cell": {"a": 5.979, "c": 11.294}, "sites": [["Mg", "2a", 0, 0, 0], ["Mg", "2c", 0, 0.5, 0.25], ["Sn", "2b", 0, 0, 0.5], ["Si", "2d", 0, 0.5, 0.75], ["As", "8g", 0.2297, 0.268, 0.8665]], "relaxed_in": "r²SCAN+rVV10", "starting_structure": "a calculated one from the Open Quantum Materials Database"}, "values": {"host_band_gap_eV": 2.07, "stable_charges": [0, -1], "transition_levels": [{"charges": "0/-1", "above_valence_band_eV": null, "below_conduction_band_eV": null}]}, "ground_state": {"method": "r²SCAN+rVV10", "program": "our DFT code", "energy_above_hull_meV_per_atom": 3, "magnetic_order": "none"}, "notes_on_the_results": {"notes": ["VASP then ran DD-RSH-CAM on three of the defect's structures and on the perfect cell, with the atoms held. Those are the states that were stable in r²SCAN or might become so, and the hybrid hasn't tested any other charge. The valence-band top is the perfect cell's highest level, moved by r²SCAN's step from its k-point to the true top, and the gap of 2.1 eV is DD-RSH-CAM's by our DFT code. These values leave out spin–orbit coupling, which narrows the ground state's gap by 0.06 eV. DD-RSH-CAM's share of exact exchange falls from 100% at short range to 11% at long range, which is the inverse of the crystal's electronic permittivity, and is half way between at 0.4 Å.", "A carrier is widely spread in the hybrid. In so small a cell its exchange with itself and the size correction then make its level too deep, so that isn't settled. In our tests such acceptors came out 0.15 to 0.35 eV deeper than measured.", "As the Fermi level rises through the gap, the defect's charge goes from 0 to −1. (0/−1) isn't settled, and came out 0.35 eV above the valence-band top and 1.72 eV below the conduction-band bottom. No positive state was found to be stable in the gap (though the crossing (+1/0) lies only 0.09 eV inside the valence band).", "Counting from the valence-band top, the study from r²SCAN+rVV10's energies, in HSE06's gap of 1.9 eV, has (0/−1) at 0.10 eV. That puts (0/−1) 1.79 eV below HSE06's conduction-band bottom.", "At a charge of −1, it has 4 As at 2.53 Å, where Mg had 4 As at 2.63 Å. At a charge of 0, with one unpaired electron and 52% of the atoms' spin on three As, it has 4 As at 2.53 to 2.59 Å, where Mg had 4 As at 2.63 Å.", "At a charge of 0 a carrier has a wide orbital, which in so small a cell gains up to 0.19 eV too much by exchange with itself, so it may be bound that much less."]}, "run_times": {"this_property": ["Our DFT code, r²SCAN DFPT permittivity and Born charges with their ground state (8 atoms, 75 k-points, 7×7×7 k-mesh for the density and further k-points of its own for the field's response): 33 s on 16 vCPUs (AMD EPYC).", "Our DFT code, RPA@r²SCAN dielectric matrix at one q-point with its ground state (8 atoms, 4 k-points, 842 empty bands, 150 eV screening cutoff): 15 s on 16 vCPUs (AMD EPYC).", "Our DFT code, DD-RSH-CAM single point (8 atoms, 4×4×4 k-mesh): 42 s on 16 vCPUs (AMD EPYC).", "Our DFT code, DD-RSH-CAM's screened stand-in single point with band energies (8 atoms, 4×4×4 k-mesh, bands at 3 k-points): 65 s on 16 vCPUs (AMD EPYC).", "Our DFT code, r²SCAN single point, 2 runs (8 atoms): 8 s (4×4×4 k-mesh) and 13 s (200 k-points) on 4 vCPUs (AMD EPYC).", "Our DFT code, r²SCAN single point with band energies, 2 runs (8 atoms, 4×4×4 k-mesh): 10 s (bands at 18 k-points) and 19 s (bands at 62 k-points) on 4 vCPUs (AMD EPYC).", "Our DFT code, HSE06 single point with band energies (8 atoms, 4×4×4 k-mesh, bands at 3 k-points): 59 s on 16 vCPUs (AMD EPYC).", "Our DFT code, r²SCAN single point with band energies (8 atoms, 5×5×5 k-mesh, bands at 4 k-points): 9 s on 4 vCPUs (AMD EPYC).", "Our DFT code, r²SCAN DFPT Γ-point phonons, permittivity and Born charges with their ground state (8 atoms, 75 k-points, 7×7×7 k-mesh for the density and further k-points of its own for the field's response): 69 s on 16 vCPUs (AMD EPYC).", "pydefect, finite-size charge corrections, 19 runs: 2 s each on 4 vCPUs (AMD EPYC), summing to 38 s.", "Its runs, timed or not, include those on the perfect crystal, and the semilocal search for the defect's structures."]}}